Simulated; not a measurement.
{"formula": "Cs2SrTiCl6", "space_group": "Fm-3m", "property": "relaxed structure and formation energy", "method": {"name": "r²SCAN+U+rVV10 (U = 1.4 eV on Ti)", "program": "dft", "known_error": "On oxides and halides with a U in our tests, it missed measured formation enthalpies by 0.03 eV per atom and volumes by 2% on average. Its competing phases and elements may have used any of our builds. Put on one zero, their energies agreed within 0.13 meV per atom in nine of ten, but about one magnetic run in fifty ended in another state."}, "notes": ["A learned potential took the relaxation's first steps, and DFT finished it. No distortion of lower symmetry was looked for, except any that an order of spins or orbitals brings, so the crystal may be unstable against one.", "The hull is built from a list of measured and predicted phases of these elements, in the same method. Most of those were relaxed by a learned potential and then loosely by DFT, which in a few left the potential's cell as it was.", "The energies of the metals with a U, and of O₂, F₂ and Cl₂, each have a shift that is fitted to measured formation enthalpies.", "The formation energy is relative to bcc Cs, fcc Sr (ferromagnetic in r²SCAN+rVV10, unlike the real metal; the moments lower that metal by about 8 meV per Sr atom), Ti's fitted energy and Cl₂'s fitted energy.", "Our list of phases has no other structure of this formula, so none was compared.", "Its gap is called direct or indirect in the zone of the magnetic cell, which is twice as large as the crystal's primitive cell and folds its bands.", "In our tests on five chlorides and bromides, the gap in r²SCAN with a U was up to 1.5 eV too narrow.", "r²SCAN+U+rVV10 can choose the wrong magnetic order, or give one to a crystal that really has none."], "caution": "Some of these results are doubtful; see the notes after them.", "values": {"formation_energy_eV_per_atom": -2.367, "energy_above_hull_meV_per_atom": 11, "band_gap_eV": 2.08, "gap_is_direct": false, "least_direct_gap_eV": 2.17, "density_g_per_cm3": 3.32, "volume_Å3_per_atom": 30.7, "magnetic_order": "antiferromagnetic", "kind_of_order_is_decided_in_this_method": true, "net_moment_μB_per_formula_unit": 0.0, "dimensions_of_bonding": 3, "is_polar": false, "nearest_neighbours_Å": {"Ti–Cl": 2.54, "Sr–Cl": 2.81, "Cs–Cl": 3.79}, "neighbours": {"Cs": "12 Cl at 3.79 Å [CsCl₁₂ cuboctahedron]", "Sr": "6 Cl at 2.81 Å [SrCl₆ octahedron]", "Ti": "6 Cl at 2.54 Å [TiCl₆ octahedron]", "Cl": "1 Ti at 2.54 Å, 1 Sr at 2.81 Å and 4 Cs at 3.79 Å"}, "lowest_mixture_of_other_formulas": [{"formula": "CsTiCl3", "space_group": "P6_3/mmc", "share_of_atoms": 0.5, "formation_energy_eV_per_atom": -2.11, "structure_is_from": "the Materials Project"}, {"formula": "CsSr2Cl5", "space_group": "P2_1/c", "share_of_atoms": 0.4, "formation_energy_eV_per_atom": -2.736, "structure_is_by_analogy": true}, {"formula": "CsCl", "space_group": "Pm-3m", "share_of_atoms": 0.1, "formation_energy_eV_per_atom": -2.285, "structure_is_from": "the Materials Project"}], "energy_above_that_mixture_meV_per_atom": 11}, "structure": {"cell": {"a": 10.708}, "sites": [["Cs", "8c", 0.25, 0.25, 0.25], ["Sr", "4a", 0, 0, 0], ["Ti", "4b", 0.5, 0.5, 0.5], ["Cl", "24e", 0.2625, 0, 0]], "relaxed_in": "r²SCAN+U+rVV10 (U = 1.4 eV on Ti)", "before_relaxation": {"source": "a calculated one from the Alexandria database", "space_group": "Fm-3m", "cell": {"a": 10.818}, "sites": [["Cs", "8c", 0.25, 0.25, 0.25], ["Sr", "4a", 0, 0, 0], ["Ti", "4b", 0.5, 0.5, 0.5], ["Cl", "24e", 0.2648, 0, 0]]}}, "notes_on_the_results": {"notes": ["Through its 6 Cl, Sr shares corners with 6 Ti. Through its 6 Cl, Ti shares corners with 6 Sr. That count leaves out Cs.", "The spins lie 7.6 Å or more apart and hardly couple, so they would be paramagnetic at all but the lowest temperatures.", "Occupations of the d shells' natural orbitals, out of 1 for each spin, with U = 1.4 eV on Ti: Ti, majority 0.98 × 2, 0.13 × 2, 0.05 and minority 0.12 × 2, 0.04 × 3.", "The electrons with a U may settle in several states, and this is the lowest that a search found in this cell. The orbitals with a U have less symmetry than the starting structure, and the atoms were free to follow."]}, "run_times": {"relaxation_and_ground_state": ["The learned potential PET-MAD, first guess at the structure, which DFT may not use (10 atoms): 13 s on 4 vCPUs (AMD EPYC).", "r²SCAN+U+rVV10 single point, 2 runs (10 atoms, 3×3×3 k-mesh, spin-polarised): 45 to 48 s each on 4 vCPUs (Intel Xeon).", "r²SCAN+U+rVV10 search for the lowest filling of the orbitals, 3 runs (spin-polarised, light settings): from 71 s to 2.3 min (both of those: 10 atoms, 2×2×2 k-mesh) on 4 vCPUs (Intel Xeon), summing to 4.8 min.", "r²SCAN+U+rVV10 single point, 11 runs: from 9 s (10 atoms, 3×3×3 k-mesh, light settings) to 29 s (10 atoms, 3×3×3 k-mesh, spin-polarised) on 4 vCPUs (Intel Xeon), summing to 3.7 min.", "r²SCAN+U+rVV10 single point, 2 runs (20 atoms, 32 k-points, spin-polarised, light settings): 14 to 20 s each on 16 vCPUs (Intel Xeon).", "r²SCAN+U+rVV10 relaxation (10 atoms, 3×3×3 k-mesh, spin-polarised, 5 steps): 29 s on 4 vCPUs (Intel Xeon).", "r²SCAN+U+rVV10 relaxation, 5 runs (spin-polarised): from 13 s (10 atoms, 5×5×5 k-mesh, 2 steps) to 50 s (20 atoms, 64 k-points, 2 steps) on 16 vCPUs (Intel Xeon), summing to 2.1 min.", "r²SCAN+U+rVV10 single point with band energies, 2 runs (20 atoms, 64 k-points, spin-polarised): 39 s (bands at 20 k-points) and 64 s (bands at 53 k-points) on 16 vCPUs (Intel Xeon).", "Together these used 1.9 vCPU-hours."]}}